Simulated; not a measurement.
{"formula": "Sr(BrO3)2·H2O", "space_group": "C2/c", "property": "Seebeck coefficient against doping and temperature", "of": {"carriers": "holes"}, "method": {"name": "Boltzmann equation at a constant relaxation time, on r²SCAN's bands with spin–orbit coupling", "program": "The DFT code and BoltzTraP2 26.3.1", "known_error": "In our only tests with gaps over 1 eV in r²SCAN, on three oxides and TiCoSb, whose gaps reach 2.2 eV, it fell short of all 14 measured coefficients, typically by a third."}, "notes": ["BoltzTraP2 interpolated the bands from 178 k-points that symmetry leaves distinct, and misses further points near the edges by about 1 meV.", "Each mass is that of one parabolic band with as many holes and the same conductivity or Seebeck coefficient.", "The values without an axis are for grains of all orientations side by side. In so low a symmetry the axes are the conductivity's principal ones, which are found anew at each doping and temperature.", "While one sign of carrier conducts, the coefficient depends on how the relaxation time changes with energy, and not on its length. The second set of values has scattering in proportion to the density of states, which in doped crystals missed measurements by more, nearly always falling short, and sometimes had the wrong sign.", "Doping only moves the Fermi level in the static crystal's bands, which is crude at 10²¹ per cm³. Phonon drag and polarons are left out, and whether the crystal can be so doped or so heated isn't calculated.", "The remaining notes are on the crystal's structure and ground state.", "The gap in r²SCAN is typically 20 to 30% too narrow, by our tests."], "caution": "Some of these results are doubtful; see the notes after them.", "values": {"net_doping_per_cm3": [1e+18, 1e+19, 1e+20, 1e+21], "seebeck_coefficient_microvolt_per_K": {"300 K": [775, 576, 378, 182], "600 K": [821, 623, 424, 225], "900 K": [849, 650, 452, 253]}, "seebeck_coefficient_with_scattering_by_density_of_states_microvolt_per_K": {"300 K": [740, 542, 345, 165], "600 K": [818, 619, 421, 225], "900 K": [848, 649, 451, 252]}, "seebeck_coefficient_by_axis_microvolt_per_K": {"best conducting": {"300 K": [772, 574, 376, 178], "600 K": [817, 619, 420, 220], "900 K": [844, 646, 447, 248]}, "second": {"300 K": [782, 584, 386, 188], "600 K": [821, 623, 424, 224], "900 K": [850, 651, 453, 254]}, "third": {"300 K": [777, 578, 381, 189], "600 K": [839, 640, 442, 244], "900 K": [865, 667, 468, 269]}}, "conductivity_over_relaxation_time_1e18_per_ohm_m_s": {"300 K": [0.0034, 0.034, 0.34, 3.1], "600 K": [0.0023, 0.023, 0.23, 2.2], "900 K": [0.0018, 0.018, 0.18, 1.7]}, "conductivity_over_relaxation_time_by_axis_1e18_per_ohm_m_s": {"best conducting": {"300 K": [0.0067, 0.067, 0.67, 6.0], "600 K": [0.0045, 0.045, 0.44, 4.1], "900 K": [0.0033, 0.033, 0.33, 3.2]}, "second": {"300 K": [0.002, 0.02, 0.2, 1.8], "600 K": [0.0014, 0.014, 0.14, 1.3], "900 K": [0.0011, 0.011, 0.11, 1.0]}, "third": {"300 K": [0.0015, 0.015, 0.14, 1.3], "600 K": [0.0011, 0.011, 0.11, 1.0], "900 K": [0.00091, 0.0091, 0.09, 0.88]}}, "fermi_level_below_the_valence_band_top_eV": {"300 K": [-0.18, -0.12, -0.06, 0.01], "600 K": [-0.41, -0.29, -0.17, -0.04], "900 K": [-0.65, -0.47, -0.29, -0.11]}, "conductivity_mass_in_electron_masses": {"300 K": [8.3, 8.3, 8.4, 9.2], "600 K": [12, 12, 12, 13], "900 K": [16, 16, 16, 17]}, "seebeck_mass_in_electron_masses": {"300 K": [8.8, 8.8, 8.8, 8.2], "600 K": [6.3, 6.3, 6.3, 5.9], "900 K": [5.2, 5.2, 5.2, 5.0]}, "highest_power_factor_over_relaxation_time_1e10_W_per_m_K2_s": {"300 K": 10, "600 K": 11, "900 K": 11}, "doping_at_that_power_factor_per_cm3": {"300 K": 9e+20, "600 K": 1e+21, "900 K": 1e+21}, "seebeck_coefficient_at_that_power_factor_microvolt_per_K": {"300 K": 188, "600 K": 225, "900 K": 253}, "gap_of_these_bands_eV": 4.72}, "structure": {"cell": {"a": 12.748, "b": 7.612, "c": 8.877, "beta": 132.76}, "sites": [["Sr", "4e", 0, 0.1512, 0.25], ["H", "8f", 0.0331, 0.2511, 0.8645], ["Br", "8f", 0.1931, 0.4748, 0.6978], ["O", "4e", 0, 0.8224, 0.25], ["O", "8f", 0.0953, 0.3407, 0.1051], ["O", "8f", 0.1415, 0.0456, 0.6217], ["O", "8f", 0.1893, 0.4121, 0.5143]], "relaxed_in": "r²SCAN", "starting_structure": "a calculated one from the Materials Project"}, "ground_state": {"method": "r²SCAN", "program": "dft", "energy_above_hull_meV_per_atom": 89, "magnetic_order": "none"}, "notes_on_the_results": {"notes": ["The holes are so heavy that they may hop rather than move in bands, which the calculation assumes.", "The bands have a gap of 4.72 eV, against a gap of 4.74 eV without spin–orbit coupling.", "Within 0.3 eV of their top, the valence bands have maxima at a point near k = (0, 0.61, 0) (2 valleys), at the zone-boundary point k = (1, 0, −0.5) (one valley, 0.03 eV lower) and at the zone-boundary point k = (1, 0, −0.5) (one valley, 0.25 eV lower). Here k is in the reciprocal axes of the conventional cell. Valleys with a barrier of under 15 meV between them count as one.", "The highest power factor is sought among the dopings of 10¹⁷ to 10²¹ per cm³ that give the coefficient the carriers' own sign, and leave the Fermi level within 0.5 eV of the gap. At 600 and 900 K it is still rising at one of those limits."]}, "run_times": {"this_property": ["r²SCAN+SOC single point with band energies, 2 runs (24 atoms, 3×3×3 k-mesh): 34 s (bands at 39 k-points) and 1.9 min (bands at 179 k-points) on 16 vCPUs (Intel Xeon).", "BoltzTraP2, band interpolation and Boltzmann transport (24 atoms, 24 bands, 178 irreducible k-points): 7 s on 4 vCPUs (Intel Xeon).", "BoltzTraP2, band interpolation and search for valleys (24 atoms, 24 bands, 178 irreducible k-points): 3 s on 4 vCPUs (Intel Xeon).", "Together these used 41 vCPU-minutes."]}}